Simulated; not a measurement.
{"formula": "NdNiAl4", "space_group": "Cmcm", "property": "vacancy", "of": {"defect": "Ni vacancy", "charge": 0}, "method": {"name": "r²SCAN supercell, relaxed in a fixed cell", "program": "our DFT code", "known_error": "In 25 pure metals the vacancy's energy was 0.3 eV from the measured one on average and up to 1.1 eV off; no alloy or metallic compound was checked, and of magnetic compounds only two oxides, whose O vacancies were 0.3 and 0.9 eV too high."}, "notes": ["It is in a supercell of 48 atoms that repeats every 10.0 Å.", "The 4f electrons of Nd are held in the core, so their moments are left out, and their number can't change beside a vacancy.", "In the compound the chemical potential of Ni is at most its element's, and wherever it is lower, the vacancy costs less by as much.", "The remaining notes are on the crystal's structure and ground state.", "Nd is calculated as trivalent, with its 4f electrons held in the core, so their moment and levels are left out. Its PAW file is pslibrary's, regenerated with an added f projector that was set by agreement with VASP."], "caution": "The crystal's structure or ground state is in some doubt; see the notes after the results.", "structure": {"cell": {"a": 4.101, "b": 15.723, "c": 6.607}, "sites": [["Nd", "4c", 0, 0.3859, 0.25], ["Ni", "4c", 0, 0.7255, 0.25], ["Al", "4a", 0, 0, 0], ["Al", "4c", 0, 0.5799, 0.25], ["Al", "8f", 0, 0.192, 0.0539]], "relaxed_in": "r²SCAN", "starting_structure": "a calculated one from the Materials Project"}, "values": {"formation_energy_with_its_atom_put_in_its_element_eV": 2.12, "the_same_with_no_atom_moved_eV": 2.39, "element_as": "ferromagnetic fcc Ni (space group Fm-3m)", "change_of_net_moment_without_4f_moments_muB": 0.0}, "ground_state": {"method": "r²SCAN", "program": "our DFT code", "energy_above_hull_meV_per_atom": 5, "magnetic_order_without_4f_moments": "none"}, "notes_on_the_results": {"notes": ["Relaxing moves the nearest atoms: 7 Al by between 0.32 Å inwards and 0.04 Å outwards.", "A learned potential (PET-OMat) gave DFT its first guess, and found no other low minimum by pushing the atoms around this vacancy. From the undistorted crystal, DFT reached the same energy.", "The remaining notes are on the crystal's structure and ground state.", "Learned potentials relaxed some other structures of this formula and put them higher, and DFT didn't calculate them, so one may still be lower."]}, "run_times": {"this_property": ["The learned potential PET-OMat, relaxations of a supercell with a vacancy (47 atoms, 1 defect position): 44 s on 16 vCPUs (AMD EPYC).", "Our DFT code, r²SCAN relaxation in a fixed cell (47 atoms, 24 k-points, 4 steps): 26 s on 16 vCPUs (Intel Xeon).", "Our DFT code, r²SCAN relaxation in a fixed cell, 2 runs (24 k-points): 95 s (48 atoms, 4 steps) and 5.9 min (47 atoms, 5 steps) on 4 vCPUs.", "Our DFT code, r²SCAN single point, 3 runs: from 42 s (47 atoms, 24 k-points, spin-polarised) to 2.2 min (47 atoms, 180 k-points) on 16 vCPUs (Intel Xeon), summing to 4.2 min.", "Our DFT code, r²SCAN single point, 3 runs (47 atoms, 24 k-points, spin-polarised): 5 s each on one H100 GPU, summing to 14 s.", "Our DFT code, r²SCAN single point, 2 runs: 12 s (12 atoms, 96 k-points) and 58 s (47 atoms, 24 k-points) on 4 vCPUs (Intel Xeon).", "Together these used 2.0 vCPU-hours and 14 s of an H100.", "Its runs, timed or not, include those on the perfect crystal, but not any shared ones behind its element's energy."]}}